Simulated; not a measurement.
{"material": "monolayer WSe₂ on TaN(110)", "family": "contacts to monolayer semiconductors", "design": {"channel": "WSe2", "contact": "TaN", "face": "(110)"}, "system": "monolayer WSe₂ on TaN(110)", "channel": "WSe₂", "contact": "TaN", "contact_structure": "rock salt", "contact_face": "(110)", "method": "One unstrained sheet on a slab of the contact, relaxed in r²SCAN+rVV10 by our DFT code, with 0.1 eV of Gaussian smearing, from a structure that the learned potential PET-MAD had chosen and relaxed. The free sheet's HSE06 band edges, with spin–orbit shifts from r²SCAN in VASP, are placed by the electrostatic potential at the sheet's innermost atoms. The values are the cells' weighted mean.", "check_against_measurements": {"summary": "Against published spectra of 18 monolayers on clean conductors (such as those of Bruix et al.), hole barriers were 0.20 eV off (root mean square, and 0.64 at worst), and the change from one channel to another 0.13 eV off, while three monolayer transistors' electron barriers (Xing et al. and Liu et al.) were 0.16 to 0.63 eV under the calculated ones. The change from one contact to another is much less sure: in those spectra it was 0.23 eV off, no better than predicting no change (0.20), and in devices, mostly of thicker flakes that were calculated as one sheet, it was 0.34 eV off against 0.42, a gain that rests on one laboratory's series, with only 5 of 14 large calculated changes measured at half their size or more. One more measured contact gave no result, as its relaxation didn't settle. A later comparison, with one spectrum each of MoSSe, WSSe, PtTe₂, phosphorene, arsenene and PbI₂ (such as that of Sakano et al.), was worse: their hole barriers were 0.38 eV off (0.73 for phosphorene), and a change of channel 0.41 eV, against 0.73 for predicting none. Beyond those, only the dichalcogenides of Mo and W, PtSe₂, InSe and GaSe were compared. The other properties, the metallic compounds and most of the other contacts weren't.", "properties": {"electron barrier": {"bar": "missed, with an error of 0.23 eV in a change of contact in spectra, against 0.20 for predicting no change, though it met the bar in devices and, over all the spectra, for a change of channel", "least_change_taken_as_resolved": "0.45 eV"}, "hole barrier": {"bar": "missed, with an error of 0.23 eV in a change of contact in spectra, against 0.20 for predicting no change, though it met the bar in devices and, over all the spectra, for a change of channel", "least_change_taken_as_resolved": "0.45 eV"}}, "failed": {"a barrier's change between two contacts, against spectra": "an error in a change of 0.23 eV, against a bar of 0.40 and 0.20 for predicting no change, though it beat that against devices"}}, "limits": "This is an ideal, clean and static contact to an undoped sheet, unlike a metal that is evaporated straight onto one. The free sheet's edges are moved rigidly, which leaves out the contact's screening of the gap and the mixing of their states. Barriers read from transistors can be far lower. Only pure Fe, Co and Ni have spin, and no charge density wave is looked for, though a contact's free top layer can relax into one. The sheet can shift one thin slab's work function by up to about 0.3 eV.", "caution": "Some of these results are doubtful; see the notes after them.", "definitions": "The electron barrier is the sheet's conduction edge less the Fermi level, and the hole barrier the Fermi level less its valence edge. The spacing is between the two facing planes of atoms. The work of separation parts the two without letting either relax.", "free_sheet": {"structure": "2H", "lattice_A": [3.299, 3.299], "ionisation_energy_eV": 5.229, "electron_affinity_eV": 3.48}, "values": {"electron_barrier_eV": 0.544, "hole_barrier_eV": 1.205, "work_function_of_slab_underside_eV": 4.38, "vacuum_level_change_on_adding_sheet_eV": -0.363, "rigid_work_of_separation_J_per_m2": 1.218, "spacing_between_outer_planes_A": 2.61}, "cells": [{"contact_thickness": "6 planes", "contact_strains": [-0.0053, -0.0254], "area_A2": 131.94, "weight": 0.5, "values": {"electron_barrier_eV": 0.551, "hole_barrier_eV": 1.198, "work_function_of_slab_underside_eV": 4.175, "vacuum_level_change_on_adding_sheet_eV": -0.15, "rigid_work_of_separation_J_per_m2": 1.219, "spacing_between_outer_planes_A": 2.613}, "largest_force_eV_per_A": 0.034, "structure_from_learned_potential": {"cell_A": [[-1.649, 8.57, 0.0], [-14.844, -2.857, 0.0], [0.0, 0.0, 28.055]], "symbols": ["W", "Se", "Se", "W", "Se", "Se", "W", "Se", "Se", "W", "Se", "Se", "W", "Se", "Se", "W", "Se", "Se", "W", "Se", "Se", "W", "Se", "Se", "W", "Se", "Se", "W", "Se", "Se", "W", "Se", "Se", "W", "Se", "Se", "W", "Se", "Se", "W", "Se", "Se", "Ta", "Ta", "Ta", "Ta", "Ta", "Ta", "Ta", "Ta", "Ta", "Ta", "N", "N", "N", "N", "N", "N", "N", "N", "N", "N", "Ta", "Ta", "Ta", "Ta", "Ta", "Ta", "Ta", "Ta", "Ta", "Ta", "N", "N", "N", "N", "N", "N", "N", "N", "N", "N", "Ta", "Ta", "Ta", "Ta", "Ta", "Ta", "Ta", "Ta", "Ta", "Ta", "N", "N", "N", "N", "N", "N", "N", "N", "N", "N", "Ta", "Ta", "Ta", "Ta", "Ta", "Ta", "Ta", "Ta", "Ta", "Ta", "N", "N", "N", "N", "N", "N", "N", "N", "N", "N", "Ta", "Ta", "Ta", "Ta", "Ta", "Ta", "Ta", "Ta", "Ta", "Ta", "N", "N", "N", "N", "N", "N", "N", "N", "N", "N", "Ta", "Ta", "Ta", "Ta", "Ta", "Ta", "Ta", "Ta", "Ta", "Ta", "N", "N", "N", "N", "N", "N", "N", "N", "N", "N"], "positions_A": [[-16.196, 5.694, 19.366], [-16.175, 7.598, 21.046], [-16.168, 7.587, 17.73], [-17.823, 8.542, 19.376], [-17.867, 10.477, 20.992], [-17.789, 10.393, 17.645], [-12.906, 5.69, 19.397], [-12.863, 7.63, 21.021], [-12.912, 7.536, 17.688], [-14.53, 8.55, 19.352], [-14.554, 10.459, 21.022], [-14.532, 10.468, 17.674], [-16.194, 11.417, 19.344], [-16.217, 13.298, 21.055], [-16.199, 13.346, 17.716], [-9.615, 5.702, 19.33], [-9.581, 7.646, 20.931], [-9.642, 7.545, 17.572], [-11.256, 8.57, 19.283], [-11.248, 10.45, 21.003], [-11.275, 10.54, 17.665], [-12.908, 11.434, 19.368], [-12.88, 13.327, 21.055], [-12.95, 13.326, 17.73], [-6.293, 5.696, 19.237], [-6.331, 7.605, 20.885], [-6.306, 7.592, 17.488], [-7.969, 8.584, 19.219], [-7.958, 10.431, 20.979], [-7.97, 10.58, 17.671], [-9.617, 11.443, 19.35], [-9.566, 13.361, 20.983], [-9.648, 13.302, 17.676], [-2.985, 5.702, 19.258], [-3.041, 7.578, 20.967], [-2.978, 7.645, 17.591], [-4.651, 8.555, 19.278], [-4.65, 10.42, 21.012], [-4.614, 10.497, 17.716], [-6.29, 11.403, 19.349], [-6.293, 13.349, 20.951], [-6.261, 13.224, 17.634], [-0.871, 4.443, 14.93], [0.019, -0.105, 14.878], [-3.844, 3.88, 14.921], [-2.954, -0.687, 14.889], [-6.722, 2.956, 14.918], [-5.925, -1.105, 14.882], [-9.707, 2.423, 14.935], [-8.893, -1.632, 14.905], [-12.703, 1.917, 14.94], [-11.892, -2.157, 14.902], [-12.32, -0.122, 15.08], [-13.102, 4.152, 14.972], [-0.438, 2.167, 14.891], [-1.246, 6.466, 15.093], [-3.397, 1.53, 14.888], [-4.2, 5.892, 15.075], [-6.341, 0.898, 15.048], [-7.148, 5.241, 14.922], [-9.316, 0.381, 15.046], [-10.113, 4.668, 14.978], [-14.604, 3.871, 13.613], [-13.767, -0.431, 13.593], [-2.722, 6.156, 13.565], [-1.923, 1.882, 13.625], [-5.672, 5.563, 13.587], [-4.895, 1.294, 13.578], [-8.652, 4.977, 13.632], [-7.832, 0.7, 13.567], [-11.624, 4.434, 13.651], [-10.819, 0.13, 13.586], [-11.221, 2.301, 13.35], [-12.043, 6.549, 13.337], [-14.181, 1.716, 13.344], [-15.0, 6.006, 13.325], [-2.304, 3.992, 13.345], [-3.138, 8.327, 13.337], [-5.278, 3.429, 13.35], [-6.104, 7.718, 13.326], [-8.25, 2.861, 13.349], [-9.075, 7.109, 13.327], [-11.876, -2.286, 11.659], [-12.7, 2.0, 11.659], [0.0, 0.0, 11.659], [-0.825, 4.285, 11.659], [-2.969, -0.571, 11.659], [-3.794, 3.714, 11.659], [-5.938, -1.143, 11.659], [-6.762, 3.142, 11.659], [-8.907, -1.714, 11.659], [-9.731, 2.571, 11.659], [-10.144, 4.714, 11.961], [-9.319, 0.428, 11.961], [-13.113, 4.142, 11.961], [-12.288, -0.143, 11.961], [-1.237, 6.428, 11.961], [-0.412, 2.143, 11.961], [-4.206, 5.856, 11.961], [-3.381, 1.571, 11.961], [-7.175, 5.285, 11.961], [-6.35, 1.0, 11.961], [-10.804, 0.143, 10.357], [-11.628, 4.428, 10.357], [-13.772, -0.428, 10.357], [-14.597, 3.857, 10.357], [-1.897, 1.857, 10.357], [-2.722, 6.142, 10.357], [-4.866, 1.286, 10.357], [-5.69, 5.571, 10.357], [-7.835, 0.714, 10.357], [-8.659, 4.999, 10.357], [-9.072, 7.142, 10.057], [-8.247, 2.857, 10.057], [-12.04, 6.571, 10.057], [-11.216, 2.286, 10.057], [-15.009, 5.999, 10.057], [-14.185, 1.714, 10.057], [-3.134, 8.285, 10.057], [-2.309, 4.0, 10.057], [-6.103, 7.713, 10.057], [-5.278, 3.428, 10.057], [-9.731, 2.571, 8.447], [-10.556, 6.856, 8.447], [-12.7, 2.0, 8.447], [-13.525, 6.285, 8.447], [-0.825, 4.285, 8.447], [-1.649, 8.57, 8.447], [-3.794, 3.714, 8.447], [-4.618, 7.999, 8.447], [-6.762, 3.142, 8.447], [-7.587, 7.428, 8.447], [-6.35, 1.0, 8.701], [-7.175, 5.285, 8.701], [-9.319, 0.428, 8.701], [-10.144, 4.714, 8.701], [-12.288, -0.143, 8.701], [-13.113, 4.142, 8.701], [-0.412, 2.143, 8.701], [-1.237, 6.428, 8.701], [-3.381, 1.571, 8.701], [-4.206, 5.856, 8.701], [-8.659, 4.999, 7.156], [-7.835, 0.714, 7.156], [-11.628, 4.428, 7.156], [-10.804, 0.143, 7.156], [-14.597, 3.857, 7.156], [-13.772, -0.428, 7.156], [-2.722, 6.142, 7.156], [-1.897, 1.857, 7.156], [-5.69, 5.571, 7.156], [-4.866, 1.286, 7.156], [-5.278, 3.428, 7.0], [-6.103, 7.713, 7.0], [-8.247, 2.857, 7.0], [-9.072, 7.142, 7.0], [-11.216, 2.286, 7.0], [-12.04, 6.571, 7.0], [-14.185, 1.714, 7.0], [-15.009, 5.999, 7.0], [-2.309, 4.0, 7.0], [-3.134, 8.285, 7.0]]}, "structure_after_dft": {"cell_A": [[-1.649, 8.57, 0.0], [-14.844, -2.857, 0.0], [0.0, 0.0, 28.055]], "symbols": ["W", "Se", "Se", "W", "Se", "Se", "W", "Se", "Se", "W", "Se", "Se", "W", "Se", "Se", "W", "Se", "Se", "W", "Se", "Se", "W", "Se", "Se", "W", "Se", "Se", "W", "Se", "Se", "W", "Se", "Se", "W", "Se", "Se", "W", "Se", "Se", "W", "Se", "Se", "Ta", "Ta", "Ta", "Ta", "Ta", "Ta", "Ta", "Ta", "Ta", "Ta", "N", "N", "N", "N", "N", "N", "N", "N", "N", "N", "Ta", "Ta", "Ta", "Ta", "Ta", "Ta", "Ta", "Ta", "Ta", "Ta", "N", "N", "N", "N", "N", "N", "N", "N", "N", "N", "Ta", "Ta", "Ta", "Ta", "Ta", "Ta", "Ta", "Ta", "Ta", "Ta", "N", "N", "N", "N", "N", "N", "N", "N", "N", "N", "Ta", "Ta", "Ta", "Ta", "Ta", "Ta", "Ta", "Ta", "Ta", "Ta", "N", "N", "N", "N", "N", "N", "N", "N", "N", "N", "Ta", "Ta", "Ta", "Ta", "Ta", "Ta", "Ta", "Ta", "Ta", "Ta", "N", "N", "N", "N", "N", "N", "N", "N", "N", "N", "Ta", "Ta", "Ta", "Ta", "Ta", "Ta", "Ta", "Ta", "Ta", "Ta", "N", "N", "N", "N", "N", "N", "N", "N", "N", "N"], "positions_A": [[-16.411, 5.617, 19.294], [-16.415, 7.505, 20.978], [-16.387, 7.505, 17.637], [-18.062, 8.446, 19.304], [-18.111, 10.384, 20.923], [-18.004, 10.315, 17.594], [-13.128, 5.584, 19.37], [-13.113, 7.537, 20.969], [-13.138, 7.405, 17.626], [-14.771, 8.458, 19.299], [-14.795, 10.36, 20.987], [-14.751, 10.401, 17.64], [-16.417, 11.344, 19.324], [-16.462, 13.228, 21.016], [-16.393, 13.245, 17.656], [-9.846, 5.607, 19.32], [-9.832, 7.57, 20.898], [-9.906, 7.445, 17.553], [-11.508, 8.49, 19.254], [-11.477, 10.365, 20.99], [-11.516, 10.477, 17.638], [-13.128, 11.357, 19.375], [-13.112, 13.252, 21.049], [-13.154, 13.221, 17.687], [-6.547, 5.606, 19.211], [-6.57, 7.547, 20.827], [-6.61, 7.51, 17.482], [-8.234, 8.532, 19.194], [-8.188, 10.369, 20.958], [-8.251, 10.536, 17.624], [-9.851, 11.39, 19.358], [-9.795, 13.302, 20.983], [-9.892, 13.217, 17.626], [-3.227, 5.629, 19.204], [-3.275, 7.522, 20.881], [-3.234, 7.575, 17.517], [-4.899, 8.504, 19.211], [-4.883, 10.346, 20.957], [-4.888, 10.448, 17.634], [-6.535, 11.338, 19.321], [-6.522, 13.286, 20.903], [-6.5, 13.142, 17.579], [-0.893, 4.486, 14.989], [0.057, -0.172, 14.926], [-3.87, 3.933, 14.982], [-2.924, -0.751, 14.932], [-6.71, 2.837, 14.95], [-5.911, -1.068, 14.967], [-9.704, 2.346, 14.997], [-8.914, -1.526, 14.977], [-12.709, 1.864, 14.988], [-11.915, -2.013, 14.975], [-12.321, -0.062, 15.167], [-13.128, 4.174, 14.895], [-0.429, 2.168, 14.846], [-1.25, 6.447, 15.205], [-3.376, 1.484, 14.851], [-4.198, 5.876, 15.176], [-6.316, 0.856, 15.134], [-7.161, 5.291, 14.877], [-9.313, 0.403, 15.14], [-10.126, 4.724, 14.905], [-14.673, 3.864, 13.628], [-13.728, -0.414, 13.594], [-2.715, 6.149, 13.557], [-1.921, 1.912, 13.638], [-5.614, 5.58, 13.596], [-4.918, 1.303, 13.581], [-8.621, 4.937, 13.642], [-7.837, 0.723, 13.561], [-11.643, 4.429, 13.68], [-10.807, 0.136, 13.564], [-11.234, 2.339, 13.378], [-12.02, 6.516, 13.367], [-14.195, 1.729, 13.369], [-15.007, 6.007, 13.346], [-2.315, 3.967, 13.37], [-3.147, 8.358, 13.353], [-5.265, 3.448, 13.357], [-6.119, 7.72, 13.349], [-8.266, 2.89, 13.362], [-9.044, 7.084, 13.368], [-11.876, -2.286, 11.673], [-12.7, 2.0, 11.673], [0.0, 0.0, 11.673], [-0.825, 4.285, 11.673], [-2.969, -0.571, 11.673], [-3.794, 3.714, 11.673], [-5.938, -1.143, 11.673], [-6.762, 3.142, 11.673], [-8.907, -1.714, 11.673], [-9.731, 2.571, 11.673], [-10.144, 4.714, 11.957], [-9.319, 0.428, 11.957], [-13.113, 4.142, 11.957], [-12.288, -0.143, 11.957], [-1.237, 6.428, 11.957], [-0.412, 2.143, 11.957], [-4.206, 5.856, 11.957], [-3.381, 1.571, 11.957], [-7.175, 5.285, 11.957], [-6.35, 1.0, 11.957], [-10.804, 0.143, 10.385], [-11.628, 4.428, 10.385], [-13.772, -0.428, 10.385], [-14.597, 3.857, 10.385], [-1.897, 1.857, 10.385], [-2.722, 6.142, 10.385], [-4.866, 1.286, 10.385], [-5.69, 5.571, 10.385], [-7.835, 0.714, 10.385], [-8.659, 4.999, 10.385], [-9.072, 7.142, 10.081], [-8.247, 2.857, 10.081], [-12.04, 6.571, 10.081], [-11.216, 2.286, 10.081], [-15.009, 5.999, 10.081], [-14.185, 1.714, 10.081], [-3.134, 8.285, 10.081], [-2.309, 4.0, 10.081], [-6.103, 7.713, 10.081], [-5.278, 3.428, 10.081], [-9.731, 2.571, 8.432], [-10.556, 6.856, 8.432], [-12.7, 2.0, 8.432], [-13.525, 6.285, 8.432], [-0.825, 4.285, 8.432], [-1.649, 8.57, 8.432], [-3.794, 3.714, 8.432], [-4.618, 7.999, 8.432], [-6.762, 3.142, 8.432], [-7.587, 7.428, 8.432], [-6.35, 1.0, 8.729], [-7.175, 5.285, 8.729], [-9.319, 0.428, 8.729], [-10.144, 4.714, 8.729], [-12.288, -0.143, 8.729], [-13.113, 4.142, 8.729], [-0.412, 2.143, 8.729], [-1.237, 6.428, 8.729], [-3.381, 1.571, 8.729], [-4.206, 5.856, 8.729], [-8.659, 4.999, 7.174], [-7.835, 0.714, 7.174], [-11.628, 4.428, 7.174], [-10.804, 0.143, 7.174], [-14.597, 3.857, 7.174], [-13.772, -0.428, 7.174], [-2.722, 6.142, 7.174], [-1.897, 1.857, 7.174], [-5.69, 5.571, 7.174], [-4.866, 1.286, 7.174], [-5.278, 3.428, 6.956], [-6.103, 7.713, 6.956], [-8.247, 2.857, 6.956], [-9.072, 7.142, 6.956], [-11.216, 2.286, 6.956], [-12.04, 6.571, 6.956], [-14.185, 1.714, 6.956], [-15.009, 5.999, 6.956], [-2.309, 4.0, 6.956], [-3.134, 8.285, 6.956]]}}, {"contact_thickness": "7 planes", "contact_strains": [-0.0053, -0.0254], "area_A2": 131.94, "weight": 0.5, "values": {"electron_barrier_eV": 0.536, "hole_barrier_eV": 1.213, "work_function_of_slab_underside_eV": 4.584, "vacuum_level_change_on_adding_sheet_eV": -0.576, "rigid_work_of_separation_J_per_m2": 1.218, "spacing_between_outer_planes_A": 2.608}, "largest_force_eV_per_A": 0.066, "structure_from_learned_potential": {"cell_A": [[-1.649, 8.57, 0.0], [-14.844, -2.857, 0.0], [0.0, 0.0, 29.633]], "symbols": ["W", "Se", "Se", "W", "Se", "Se", "W", "Se", "Se", "W", "Se", "Se", "W", "Se", "Se", "W", "Se", "Se", "W", "Se", "Se", "W", "Se", "Se", "W", "Se", "Se", "W", "Se", "Se", "W", "Se", "Se", "W", "Se", "Se", "W", "Se", "Se", "W", "Se", "Se", "Ta", "Ta", "Ta", "Ta", "Ta", "Ta", "Ta", "Ta", "Ta", "Ta", "N", "N", "N", "N", "N", "N", "N", "N", "N", "N", "Ta", "Ta", "Ta", "Ta", "Ta", "Ta", "Ta", "Ta", "Ta", "Ta", "N", "N", "N", "N", "N", "N", "N", "N", "N", "N", "Ta", "Ta", "Ta", "Ta", "Ta", "Ta", "Ta", "Ta", "Ta", "Ta", "N", "N", "N", "N", "N", "N", "N", "N", "N", "N", "Ta", "Ta", "Ta", "Ta", "Ta", "Ta", "Ta", "Ta", "Ta", "Ta", "N", "N", "N", "N", "N", "N", "N", "N", "N", "N", "Ta", "Ta", "Ta", "Ta", "Ta", "Ta", "Ta", "Ta", "Ta", "Ta", "N", "N", "N", "N", "N", "N", "N", "N", "N", "N", "Ta", "Ta", "Ta", "Ta", "Ta", "Ta", "Ta", "Ta", "Ta", "Ta", "N", "N", "N", "N", "N", "N", "N", "N", "N", "N", "Ta", "Ta", "Ta", "Ta", "Ta", "Ta", "Ta", "Ta", "Ta", "Ta", "N", "N", "N", "N", "N", "N", "N", "N", "N", "N"], "positions_A": [[-20.257, 4.259, 20.917], [-20.263, 6.206, 22.518], [-20.225, 6.08, 19.2], [-21.909, 7.124, 20.802], [-21.95, 9.032, 22.451], [-21.922, 9.021, 19.048], [-16.946, 4.258, 20.949], [-16.994, 6.194, 22.566], [-16.912, 6.112, 19.22], [-18.604, 7.133, 20.829], [-18.661, 9.007, 22.54], [-18.593, 9.077, 19.165], [-20.268, 9.984, 20.849], [-20.268, 11.849, 22.583], [-20.228, 11.925, 19.287], [-13.655, 4.267, 20.929], [-13.677, 6.175, 22.6], [-13.66, 6.184, 19.251], [-15.317, 7.133, 20.924], [-15.341, 9.016, 22.633], [-15.326, 9.062, 19.294], [-16.97, 9.982, 20.943], [-16.95, 11.886, 22.623], [-16.94, 11.873, 19.305], [-10.381, 4.285, 20.853], [-10.371, 6.165, 22.574], [-10.403, 6.256, 19.236], [-12.035, 7.149, 20.942], [-12.003, 9.044, 22.628], [-12.079, 9.041, 19.304], [-13.682, 9.978, 20.972], [-13.634, 11.918, 22.594], [-13.69, 11.823, 19.26], [-7.092, 4.298, 20.785], [-7.08, 6.143, 22.547], [-7.092, 6.294, 19.238], [-8.741, 7.156, 20.92], [-8.688, 9.076, 22.549], [-8.774, 9.014, 19.246], [-10.389, 9.988, 20.898], [-10.352, 11.932, 22.499], [-10.418, 11.828, 19.135], [-0.811, 4.189, 16.45], [-0.044, 0.154, 16.506], [-3.786, 3.608, 16.467], [-3.019, -0.4, 16.501], [-6.753, 3.182, 16.458], [-5.897, -1.324, 16.494], [-9.717, 2.652, 16.481], [-8.88, -1.861, 16.512], [-12.714, 2.117, 16.477], [-11.878, -2.36, 16.52], [-12.271, -0.132, 16.557], [-13.146, 4.16, 16.649], [-0.42, 2.185, 16.647], [-1.266, 6.455, 16.479], [-3.379, 1.616, 16.647], [-4.222, 5.824, 16.472], [-6.328, 0.963, 16.497], [-7.166, 5.187, 16.62], [-9.288, 0.384, 16.551], [-10.141, 4.666, 16.622], [-14.596, 3.852, 15.162], [-13.769, -0.413, 15.18], [-2.747, 6.166, 15.193], [-1.902, 1.87, 15.133], [-5.714, 5.581, 15.147], [-4.851, 1.277, 15.155], [-8.657, 4.985, 15.135], [-7.828, 0.687, 15.193], [-11.643, 4.414, 15.157], [-10.798, 0.146, 15.209], [-11.219, 2.264, 14.903], [-12.045, 6.582, 14.916], [-14.174, 1.72, 14.889], [-15.004, 6.0, 14.91], [-2.314, 4.038, 14.9], [-3.13, 8.278, 14.91], [-5.28, 3.432, 14.892], [-6.101, 7.714, 14.916], [-8.252, 2.822, 14.893], [-9.074, 7.144, 14.913], [-11.876, -2.286, 13.236], [-12.7, 2.0, 13.236], [0.0, 0.0, 13.236], [-0.825, 4.285, 13.236], [-2.969, -0.571, 13.236], [-3.794, 3.714, 13.236], [-5.938, -1.143, 13.236], [-6.762, 3.142, 13.236], [-8.907, -1.714, 13.236], [-9.731, 2.571, 13.236], [-10.144, 4.714, 13.554], [-9.319, 0.428, 13.554], [-13.113, 4.142, 13.554], [-12.288, -0.143, 13.554], [-1.237, 6.428, 13.554], [-0.412, 2.143, 13.554], [-4.206, 5.856, 13.554], [-3.381, 1.571, 13.554], [-7.175, 5.285, 13.554], [-6.35, 1.0, 13.554], [-10.804, 0.143, 11.948], [-11.628, 4.428, 11.948], [-13.772, -0.428, 11.948], [-14.597, 3.857, 11.948], [-1.897, 1.857, 11.948], [-2.722, 6.142, 11.948], [-4.866, 1.286, 11.948], [-5.69, 5.571, 11.948], [-7.835, 0.714, 11.948], [-8.659, 4.999, 11.948], [-9.072, 7.142, 11.599], [-8.247, 2.857, 11.599], [-12.04, 6.571, 11.599], [-11.216, 2.286, 11.599], [-15.009, 5.999, 11.599], [-14.185, 1.714, 11.599], [-3.134, 8.285, 11.599], [-2.309, 4.0, 11.599], [-6.103, 7.713, 11.599], [-5.278, 3.428, 11.599], [-9.731, 2.571, 10.054], [-10.556, 6.856, 10.054], [-12.7, 2.0, 10.054], [-13.525, 6.285, 10.054], [-0.825, 4.285, 10.054], [-1.649, 8.57, 10.054], [-3.794, 3.714, 10.054], [-4.618, 7.999, 10.054], [-6.762, 3.142, 10.054], [-7.587, 7.428, 10.054], [-6.35, 1.0, 10.26], [-7.175, 5.285, 10.26], [-9.319, 0.428, 10.26], [-10.144, 4.714, 10.26], [-12.288, -0.143, 10.26], [-13.113, 4.142, 10.26], [-0.412, 2.143, 10.26], [-1.237, 6.428, 10.26], [-3.381, 1.571, 10.26], [-4.206, 5.856, 10.26], [-8.659, 4.999, 8.515], [-7.835, 0.714, 8.515], [-11.628, 4.428, 8.515], [-10.804, 0.143, 8.515], [-14.597, 3.857, 8.515], [-13.772, -0.428, 8.515], [-2.722, 6.142, 8.515], [-1.897, 1.857, 8.515], [-5.69, 5.571, 8.515], [-4.866, 1.286, 8.515], [-5.278, 3.428, 8.528], [-6.103, 7.713, 8.528], [-8.247, 2.857, 8.528], [-9.072, 7.142, 8.528], [-11.216, 2.286, 8.528], [-12.04, 6.571, 8.528], [-14.185, 1.714, 8.528], [-15.009, 5.999, 8.528], [-2.309, 4.0, 8.528], [-3.134, 8.285, 8.528], [-7.587, 7.428, 7.084], [-6.762, 3.142, 7.084], [-10.556, 6.856, 7.084], [-9.731, 2.571, 7.084], [-13.525, 6.285, 7.084], [-12.7, 2.0, 7.084], [-1.649, 8.57, 7.084], [-0.825, 4.285, 7.084], [-4.618, 7.999, 7.084], [-3.794, 3.714, 7.084], [-4.206, 5.856, 7.0], [-3.381, 1.571, 7.0], [-7.175, 5.285, 7.0], [-6.35, 1.0, 7.0], [-10.144, 4.714, 7.0], [-9.319, 0.428, 7.0], [-13.113, 4.142, 7.0], [-12.288, -0.143, 7.0], [-1.237, 6.428, 7.0], [-0.412, 2.143, 7.0]]}, "structure_after_dft": {"cell_A": [[-1.649, 8.57, 0.0], [-14.844, -2.857, 0.0], [0.0, 0.0, 29.633]], "symbols": ["W", "Se", "Se", "W", "Se", "Se", "W", "Se", "Se", "W", "Se", "Se", "W", "Se", "Se", "W", "Se", "Se", "W", "Se", "Se", "W", "Se", "Se", "W", "Se", "Se", "W", "Se", "Se", "W", "Se", "Se", "W", "Se", "Se", "W", "Se", "Se", "W", "Se", "Se", "Ta", "Ta", "Ta", "Ta", "Ta", "Ta", "Ta", "Ta", "Ta", "Ta", "N", "N", "N", "N", "N", "N", "N", "N", "N", "N", "Ta", "Ta", "Ta", "Ta", "Ta", "Ta", "Ta", "Ta", "Ta", "Ta", "N", "N", "N", "N", "N", "N", "N", "N", "N", "N", "Ta", "Ta", "Ta", "Ta", "Ta", "Ta", "Ta", "Ta", "Ta", "Ta", "N", "N", "N", "N", "N", "N", "N", "N", "N", "N", "Ta", "Ta", "Ta", "Ta", "Ta", "Ta", "Ta", "Ta", "Ta", "Ta", "N", "N", "N", "N", "N", "N", "N", "N", "N", "N", "Ta", "Ta", "Ta", "Ta", "Ta", "Ta", "Ta", "Ta", "Ta", "Ta", "N", "N", "N", "N", "N", "N", "N", "N", "N", "N", "Ta", "Ta", "Ta", "Ta", "Ta", "Ta", "Ta", "Ta", "Ta", "Ta", "N", "N", "N", "N", "N", "N", "N", "N", "N", "N", "Ta", "Ta", "Ta", "Ta", "Ta", "Ta", "Ta", "Ta", "Ta", "Ta", "N", "N", "N", "N", "N", "N", "N", "N", "N", "N"], "positions_A": [[-20.527, 4.194, 20.893], [-20.514, 6.143, 22.475], [-20.49, 5.999, 19.152], [-22.186, 7.033, 20.779], [-22.212, 8.974, 22.394], [-22.252, 8.937, 19.047], [-17.21, 4.16, 20.877], [-17.259, 6.098, 22.495], [-17.152, 6.03, 19.169], [-18.868, 7.059, 20.776], [-18.916, 8.95, 22.454], [-18.87, 9.006, 19.089], [-20.537, 9.931, 20.781], [-20.525, 11.772, 22.529], [-20.528, 11.875, 19.208], [-13.92, 4.173, 20.872], [-13.942, 6.074, 22.562], [-13.9, 6.115, 19.212], [-15.563, 7.058, 20.898], [-15.61, 8.942, 22.59], [-15.54, 8.96, 19.23], [-17.208, 9.903, 20.868], [-17.212, 11.791, 22.551], [-17.184, 11.788, 19.208], [-10.657, 4.203, 20.825], [-10.625, 6.079, 22.56], [-10.666, 6.191, 19.21], [-12.28, 7.07, 20.946], [-12.26, 8.966, 22.62], [-12.304, 8.935, 19.26], [-13.926, 9.869, 20.942], [-13.911, 11.822, 22.541], [-13.939, 11.69, 19.197], [-7.383, 4.243, 20.763], [-7.336, 6.079, 22.528], [-7.398, 6.249, 19.195], [-8.998, 7.103, 20.928], [-8.942, 9.015, 22.552], [-9.04, 8.929, 19.198], [-10.643, 9.891, 20.891], [-10.629, 11.854, 22.468], [-10.707, 11.726, 19.122], [-0.774, 4.11, 16.52], [-0.07, 0.206, 16.563], [-3.756, 3.544, 16.519], [-3.044, -0.35, 16.553], [-6.734, 3.218, 16.533], [-5.888, -1.446, 16.526], [-9.743, 2.754, 16.55], [-8.869, -1.94, 16.574], [-12.74, 2.266, 16.552], [-11.881, -2.425, 16.556], [-12.304, -0.114, 16.472], [-13.139, 4.221, 16.741], [-0.421, 2.164, 16.792], [-1.258, 6.446, 16.42], [-3.375, 1.596, 16.756], [-4.199, 5.779, 16.428], [-6.337, 1.011, 16.453], [-7.15, 5.138, 16.706], [-9.302, 0.437, 16.473], [-10.137, 4.684, 16.726], [-14.554, 3.865, 15.19], [-13.851, -0.422, 15.213], [-2.747, 6.198, 15.21], [-1.887, 1.86, 15.146], [-5.744, 5.582, 15.171], [-4.784, 1.296, 15.18], [-8.674, 5.012, 15.142], [-7.792, 0.637, 15.224], [-11.624, 4.418, 15.147], [-10.824, 0.148, 15.257], [-11.198, 2.235, 14.927], [-12.054, 6.622, 14.944], [-14.193, 1.717, 14.916], [-15.017, 6.011, 14.932], [-2.322, 4.058, 14.925], [-3.136, 8.253, 14.934], [-5.29, 3.43, 14.912], [-6.088, 7.729, 14.922], [-8.223, 2.8, 14.935], [-9.089, 7.169, 14.92], [-11.876, -2.286, 13.237], [-12.7, 2.0, 13.237], [0.0, 0.0, 13.237], [-0.825, 4.285, 13.237], [-2.969, -0.571, 13.237], [-3.794, 3.714, 13.237], [-5.938, -1.143, 13.237], [-6.762, 3.142, 13.237], [-8.907, -1.714, 13.237], [-9.731, 2.571, 13.237], [-10.144, 4.714, 13.543], [-9.319, 0.428, 13.543], [-13.113, 4.142, 13.543], [-12.288, -0.143, 13.543], [-1.237, 6.428, 13.543], [-0.412, 2.143, 13.543], [-4.206, 5.856, 13.543], [-3.381, 1.571, 13.543], [-7.175, 5.285, 13.543], [-6.35, 1.0, 13.543], [-10.804, 0.143, 11.936], [-11.628, 4.428, 11.936], [-13.772, -0.428, 11.936], [-14.597, 3.857, 11.936], [-1.897, 1.857, 11.936], [-2.722, 6.142, 11.936], [-4.866, 1.286, 11.936], [-5.69, 5.571, 11.936], [-7.835, 0.714, 11.936], [-8.659, 4.999, 11.936], [-9.072, 7.142, 11.624], [-8.247, 2.857, 11.624], [-12.04, 6.571, 11.624], [-11.216, 2.286, 11.624], [-15.009, 5.999, 11.624], [-14.185, 1.714, 11.624], [-3.134, 8.285, 11.624], [-2.309, 4.0, 11.624], [-6.103, 7.713, 11.624], [-5.278, 3.428, 11.624], [-9.731, 2.571, 10.08], [-10.556, 6.856, 10.08], [-12.7, 2.0, 10.08], [-13.525, 6.285, 10.08], [-0.825, 4.285, 10.08], [-1.649, 8.57, 10.08], [-3.794, 3.714, 10.08], [-4.618, 7.999, 10.08], [-6.762, 3.142, 10.08], [-7.587, 7.428, 10.08], [-6.35, 1.0, 10.28], [-7.175, 5.285, 10.28], [-9.319, 0.428, 10.28], [-10.144, 4.714, 10.28], [-12.288, -0.143, 10.28], [-13.113, 4.142, 10.28], [-0.412, 2.143, 10.28], [-1.237, 6.428, 10.28], [-3.381, 1.571, 10.28], [-4.206, 5.856, 10.28], [-8.659, 4.999, 8.557], [-7.835, 0.714, 8.557], [-11.628, 4.428, 8.557], [-10.804, 0.143, 8.557], [-14.597, 3.857, 8.557], [-13.772, -0.428, 8.557], [-2.722, 6.142, 8.557], [-1.897, 1.857, 8.557], [-5.69, 5.571, 8.557], [-4.866, 1.286, 8.557], [-5.278, 3.428, 8.549], [-6.103, 7.713, 8.549], [-8.247, 2.857, 8.549], [-9.072, 7.142, 8.549], [-11.216, 2.286, 8.549], [-12.04, 6.571, 8.549], [-14.185, 1.714, 8.549], [-15.009, 5.999, 8.549], [-2.309, 4.0, 8.549], [-3.134, 8.285, 8.549], [-7.587, 7.428, 7.123], [-6.762, 3.142, 7.123], [-10.556, 6.856, 7.123], [-9.731, 2.571, 7.123], [-13.525, 6.285, 7.123], [-12.7, 2.0, 7.123], [-1.649, 8.57, 7.123], [-0.825, 4.285, 7.123], [-4.618, 7.999, 7.123], [-3.794, 3.714, 7.123], [-4.206, 5.856, 7.029], [-3.381, 1.571, 7.029], [-7.175, 5.285, 7.029], [-6.35, 1.0, 7.029], [-10.144, 4.714, 7.029], [-9.319, 0.428, 7.029], [-13.113, 4.142, 7.029], [-12.288, -0.143, 7.029], [-1.237, 6.428, 7.029], [-0.412, 2.143, 7.029]]}}], "notes_on_the_results": {"notes": ["the sheet is chemically bound, by over 1 J/m², so mixed states may lie in its gap, and the barriers only say where the free sheet's edges would lie"]}, "run_times": ["starting structure from the learned potential PET-MAD, 2 runs (162 to 182 atoms): 211 to 236 s each on 16 vCPUs (AMD EPYC).", "r²SCAN+rVV10 relaxation in our DFT code, 2 runs (162 to 182 atoms): 2,650 to 5,552 s each on 60 vCPUs (AMD EPYC, Intel Xeon).", "r²SCAN+rVV10 single point in our DFT code, 2 runs (162 to 182 atoms): 314 to 377 s each on 60 vCPUs (AMD EPYC).", "r²SCAN+rVV10 single points on the whole and its two parts in our DFT code, 2 runs (162 to 182 atoms): 201 to 297 s each on 60 vCPUs (AMD EPYC)."]}